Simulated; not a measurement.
{"material": "amorphous Nb₀.₇Zr₀.₃O₂.₀₁N₀.₂₂ on GaN", "family": "amorphous insulators on GaN and silicon carbide", "design": {"channel": "GaN", "host": "Nb", "guest": "Zr", "share": 0.3, "nitrogen": 0.1}, "what": "one cell of amorphous Nb₀.₇Zr₀.₃O₂.₀₁N₀.₂₂", "formula": "Nb21Zr9N7O60", "method": "Quenched from the melt with the learned potential PET-MAD, which also gave the vibrations, and relaxed with its cell in r²SCAN (our DFT code). The gap with vibrations is from one snapshot, so its difference from the gap at rest is noisy. A gap is at Γ. It passes over one filled level for every 20 anions, and up to as many empty ones that are spread over fewer than ten atoms. The optical permittivity is from r²SCAN in VASP.", "check_against_measurements": {"summary": "Barriers for holes were compared with 18 photoemission values from three groups, mostly of simple oxides on GaN. A change of insulator within one group's values was 0.63 eV off, against 1.03 eV for predicting no change, but among the metal oxides alone it was hardly better than predicting no change. Barriers for electrons failed the same check (1.6 eV off, no better than no change), and oxynitrides, the interface's own dipole and the other properties are unchecked.", "properties": {"barrier for holes": {"bar": "missed, with an error in a change of 0.63 eV, where 0.5 was allowed and predicting no change gives 1.03", "least_change_taken_as_resolved": "0.65 eV"}}, "failed": {"barrier for electrons": "an error in a change of 1.63 eV, against a bar of 0.50 and 1.60 for predicting no change"}}, "known_limit": "Against 12 measured cases on GaN and SiC, ten of this method's conduction edges were within about 0.8 eV, as often high as low. MgO's was about 3 eV too low, and that of an oxide of Al and Ti 1.5 eV too high. So a change in the barrier for electrons between insulators was no better than predicting none.", "caveats": ["By our own rule, a cell is partly crystallised if its cations' strongest Bragg peak is over half a perfect crystal's. Glassy ones have 0.15 to 0.4 of it, and some lie between.", "The hybrid's gaps of these glasses can miss those of real films by about 2 eV either way. Silica's is 9.9 eV against a measured 8.9 (Afanas'ev and Stesmans, 2000), and MgO's barriers on GaN are 2.3 eV for holes and 0.1 for electrons, against a measured 1.2 and 2.8 (Supardan and colleagues, 2019)."], "quench_ps": 13.8, "partly_crystallised": false, "gap_ev": {"r2scan": 2.904, "hse06": 3.769, "dielectric_dependent_pbe0": 4.296, "dielectric_dependent_pbe0_with_vibrations": 4.305}, "cations": {"Nb": {"anions_around": 5.381, "median_bond_angstrom": 1.958}, "Zr": {"anions_around": 6.444, "median_bond_angstrom": 2.126}}, "largest_force_left_ev_angstrom": 0.046, "structure_from_learned_potential": {"lattice_angstrom": [[11.55, 0.0, 0.0], [0.0, 11.55, 0.0], [0.0, 0.0, 11.55]], "sites_fractional": [["O", 0.7094, 0.516, 0.6982], ["O", 0.135, 0.7183, 0.0848], ["O", 0.8146, 0.5426, 0.5098], ["O", 0.4969, 0.3406, 0.2119], ["Nb", 0.4409, 0.1085, 0.7716], ["O", 0.824, 0.0898, 0.0553], ["O", 0.0401, 0.8373, 0.31], ["Nb", 0.7679, 0.2656, 0.0207], ["Nb", 0.7614, 0.8765, 0.5285], ["O", 0.0518, 0.7257, 0.7321], ["O", 0.0085, 0.2496, 0.7409], ["Nb", 0.3098, 0.0386, 0.2575], ["O", 0.6639, 0.4094, 0.3747], ["O", 0.584, 0.3704, 0.6016], ["O", 0.6897, 0.6021, 0.226], ["Nb", 0.439, 0.4898, 0.9726], ["O", 0.873, 0.9307, 0.4307], ["O", 0.645, 0.1837, 0.1278], ["Nb", 0.4513, 0.8706, 0.6489], ["O", 0.3951, 0.4885, 0.3664], ["O", 0.0616, 0.5801, 0.2493], ["O", 0.6963, 0.8273, 0.1267], ["Zr", 0.4805, 0.2015, 0.0787], ["N", 0.3883, 0.0324, 0.6246], ["Zr", 0.6538, 0.3333, 0.7589], ["Nb", 0.7412, 0.5637, 0.8493], ["Zr", 0.9254, 0.6076, 0.6249], ["O", 0.9382, 0.2522, 0.9663], ["Nb", 0.1718, 0.2247, 0.7822], ["O", 0.2952, 0.5604, 0.9869], ["O", 0.5486, 0.4787, 0.8508], ["O", 0.6829, 0.7839, 0.4228], ["O", 0.5447, 0.5978, 0.4927], ["Nb", 0.9807, 0.3956, 0.8654], ["Nb", 0.2922, 0.1195, 0.5049], ["Zr", 0.9289, 0.8624, 0.7638], ["O", 0.0257, 0.4923, 0.9897], ["N", 0.7618, 0.3805, 0.134], ["Nb", 0.6437, 0.4486, 0.218], ["O", 0.942, 0.0435, 0.802], ["O", 0.9703, 0.1185, 0.5229], ["Zr", 0.6794, 0.0066, 0.1349], ["Zr", 0.0447, 0.9615, 0.4502], ["Nb", 0.6217, 0.829, 0.8817], ["Nb", 0.1036, 0.6973, 0.3515], ["O", 0.0081, 0.8837, 0.9312], ["O", 0.2558, 0.887, 0.9302], ["O", 0.5729, 0.7787, 0.7308], ["O", 0.4652, 0.937, 0.8167], ["O", 0.402, 0.3414, 0.9975], ["O", 0.8385, 0.7681, 0.6256], ["N", 0.0572, 0.6557, 0.5099], ["O", 0.1859, 0.1668, 0.6113], ["O", 0.4317, 0.801, 0.4975], ["O", 0.288, 0.6332, 0.5477], ["Zr", 0.1491, 0.545, 0.0977], ["Nb", 0.3517, 0.3567, 0.2911], ["O", 0.5256, 0.5387, 0.1032], ["O", 0.7875, 0.2536, 0.6777], ["Zr", 0.9813, 0.0737, 0.9717], ["O", 0.1537, 0.3621, 0.8608], ["N", 0.7984, 0.4089, 0.8904], ["O", 0.6, 0.9683, 0.9757], ["O", 0.337, 0.2589, 0.4297], ["O", 0.3289, 0.1909, 0.1968], ["O", 0.8083, 0.9947, 0.6496], ["O", 0.0781, 0.0103, 0.1007], ["O", 0.4743, 0.0304, 0.1465], ["O", 0.3064, 0.8043, 0.6886], ["O", 0.3389, 0.235, 0.7594], ["O", 0.5763, 0.1714, 0.7342], ["O", 0.0469, 0.9074, 0.6221], ["O", 0.5974, 0.9378, 0.5496], ["N", 0.4978, 0.7628, 0.2735], ["O", 0.2816, 0.919, 0.1486], ["O", 0.6636, 0.6747, 0.9446], ["Nb", 0.8971, 0.1365, 0.6617], ["Nb", 0.6568, 0.4899, 0.5205], ["O", 0.6295, 0.2609, 0.9302], ["O", 0.9781, 0.4751, 0.7274], ["N", 0.6545, 0.9927, 0.3068], ["Nb", 0.3872, 0.6519, 0.4296], ["O", 0.415, 0.0159, 0.3778], ["Nb", 0.1385, 0.8696, 0.0345], ["Nb", 0.5851, 0.7149, 0.1491], ["O", 0.4085, 0.1092, 0.9431], ["Nb", 0.1603, 0.7609, 0.6115], ["N", 0.1929, 0.0613, 0.3796], ["O", 0.146, 0.1179, 0.8926], ["O", 0.7694, 0.8687, 0.8491], ["O", 0.8623, 0.6552, 0.8125], ["Nb", 0.5575, 0.8935, 0.378], ["O", 0.2382, 0.4192, 0.1979], ["O", 0.2669, 0.6825, 0.3185], ["O", 0.4879, 0.778, 0.012], ["Zr", 0.4105, 0.936, 0.0052], ["O", 0.1854, 0.8457, 0.4731]]}, "structure_after_r2scan": {"lattice_angstrom": [[11.512, -0.056, 0.296], [-0.056, 11.694, 0.113], [0.296, 0.113, 11.438]], "sites_fractional": [["O", 0.7277, 0.5328, 0.6934], ["O", 0.1355, 0.7157, 0.089], ["O", 0.8188, 0.5533, 0.4954], ["O", 0.5022, 0.3406, 0.2059], ["Nb", 0.4365, 0.1117, 0.7709], ["O", 0.8165, 0.0867, 0.0418], ["O", 0.05, 0.8367, 0.304], ["Nb", 0.766, 0.2651, 0.0243], ["Nb", 0.7576, 0.8769, 0.5447], ["O", 0.0561, 0.7101, 0.734], ["O", 0.0049, 0.2473, 0.7488], ["Nb", 0.3188, 0.0418, 0.2601], ["O", 0.6638, 0.4161, 0.3762], ["O", 0.5929, 0.3825, 0.6099], ["O", 0.6875, 0.6051, 0.2131], ["Nb", 0.4403, 0.4938, 0.972], ["O", 0.876, 0.9239, 0.4434], ["O", 0.644, 0.1792, 0.1313], ["Nb", 0.4468, 0.8754, 0.65], ["O", 0.4064, 0.4928, 0.355], ["O", 0.0587, 0.5746, 0.2532], ["O", 0.691, 0.8263, 0.1007], ["Zr", 0.4848, 0.2053, 0.0727], ["N", 0.3834, 0.0341, 0.6246], ["Zr", 0.6579, 0.328, 0.7606], ["Nb", 0.7387, 0.5596, 0.8529], ["Zr", 0.9164, 0.6061, 0.6268], ["O", 0.937, 0.2527, 0.9717], ["Nb", 0.1694, 0.2298, 0.7763], ["O", 0.2954, 0.5601, 0.9812], ["O", 0.5602, 0.4786, 0.8504], ["O", 0.684, 0.7869, 0.4365], ["O", 0.5443, 0.5988, 0.4915], ["Nb", 0.9799, 0.3944, 0.8648], ["Nb", 0.2954, 0.1229, 0.5064], ["Zr", 0.9429, 0.8426, 0.78], ["O", 0.0246, 0.487, 0.9905], ["N", 0.7591, 0.3783, 0.1373], ["Nb", 0.6405, 0.451, 0.2198], ["O", 0.9406, 0.03, 0.7961], ["O", 0.9776, 0.107, 0.5291], ["Zr", 0.6741, 0.0036, 0.1253], ["Zr", 0.05, 0.9514, 0.452], ["Nb", 0.6227, 0.8297, 0.882], ["Nb", 0.1063, 0.6932, 0.3474], ["O", 0.0102, 0.8795, 0.9411], ["O", 0.2471, 0.893, 0.9403], ["O", 0.5776, 0.7931, 0.7281], ["O", 0.4496, 0.9403, 0.8152], ["O", 0.4034, 0.3464, 0.9989], ["O", 0.8407, 0.771, 0.6374], ["N", 0.0557, 0.6529, 0.5075], ["O", 0.183, 0.1738, 0.6101], ["O", 0.4321, 0.7978, 0.501], ["O", 0.2882, 0.63, 0.5462], ["Zr", 0.1448, 0.5431, 0.097], ["Nb", 0.3542, 0.3623, 0.2888], ["O", 0.5179, 0.5425, 0.1049], ["O", 0.7937, 0.2556, 0.68], ["Zr", 0.9812, 0.0723, 0.9665], ["O", 0.1543, 0.3679, 0.849], ["N", 0.795, 0.4042, 0.8917], ["O", 0.5951, 0.9713, 0.962], ["O", 0.3403, 0.2632, 0.4271], ["O", 0.3341, 0.1938, 0.1979], ["O", 0.7817, 0.0132, 0.642], ["O", 0.0615, 0.0131, 0.104], ["O", 0.4757, 0.0294, 0.1422], ["O", 0.3018, 0.8007, 0.6896], ["O", 0.3411, 0.2375, 0.7503], ["O", 0.5777, 0.1712, 0.7354], ["O", 0.0503, 0.8945, 0.6267], ["O", 0.5884, 0.9426, 0.5479], ["N", 0.4992, 0.7613, 0.2789], ["O", 0.2746, 0.9267, 0.1547], ["O", 0.6515, 0.6711, 0.9405], ["Nb", 0.8935, 0.1285, 0.6646], ["Nb", 0.6629, 0.5002, 0.5189], ["O", 0.6238, 0.259, 0.9363], ["O", 0.9739, 0.4734, 0.7239], ["N", 0.6653, 0.9819, 0.2985], ["Nb", 0.3938, 0.6541, 0.4248], ["O", 0.4238, 0.0188, 0.377], ["Nb", 0.1324, 0.8716, 0.0537], ["Nb", 0.5816, 0.7145, 0.1437], ["O", 0.4056, 0.1129, 0.9436], ["Nb", 0.1649, 0.7515, 0.6078], ["N", 0.199, 0.0606, 0.3867], ["O", 0.1465, 0.1211, 0.8902], ["O", 0.7743, 0.862, 0.8508], ["O", 0.8647, 0.6542, 0.8276], ["Nb", 0.5627, 0.8908, 0.3805], ["O", 0.241, 0.422, 0.1984], ["O", 0.2697, 0.6741, 0.3165], ["O", 0.4808, 0.7826, 0.0144], ["Zr", 0.4048, 0.9388, 0.0028], ["O", 0.1901, 0.8384, 0.4677]]}, "run_times": ["r²SCAN and HSE06 on the channel's crystal in our DFT code (4 atoms): 11 s on 16 vCPUs (Intel Xeon).", "melt, quench and vibrations of the glass with PET-MAD, 6 runs (97 atoms): 1,250 to 1,860 s each on 4 vCPUs (AMD EPYC, Intel Xeon).", "r²SCAN relaxation of the glass in our DFT code, 6 runs (97 atoms): 239 to 805 s each on 16 vCPUs (AMD EPYC, Intel Xeon).", "levels of the glass in our DFT code, once with HSE06 and twice with dielectric-dependent PBE0, 6 runs (97 atoms): 203 to 1,897 s each on 16 vCPUs (AMD EPYC, Intel Xeon).", "melt and quench of the insulator on the channel with PET-MAD, 10 runs (283 atoms): 736 to 1,772 s each on 16 vCPUs (AMD EPYC, Intel Xeon).", "r²SCAN relaxation of the stack in our DFT code, 10 runs (373 atoms): 384 to 785 s each on 16 vCPUs (AMD EPYC, Intel Xeon)."]}